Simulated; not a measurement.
{"formula": "La(H2PO2)3", "space_group": "P-1", "property": "Seebeck coefficient against doping and temperature", "of": {"carriers": "holes"}, "method": {"name": "Boltzmann equation at a constant relaxation time, on r²SCAN's bands with spin–orbit coupling", "program": "The DFT code and BoltzTraP2 26.3.1", "known_error": "In our only tests with gaps over 1 eV in r²SCAN, on three oxides and TiCoSb, whose gaps reach 2.2 eV, it fell short of all 14 measured coefficients, typically by a third. Our checks add no k-points between the lines that a note describes, so a value can occasionally be off by several times what they show, above all where many bands cross near an edge, as in a supercell."}, "notes": ["Each mass is that of one parabolic band with as many holes and the same conductivity or Seebeck coefficient.", "The values without an axis are for grains of all orientations side by side. In so low a symmetry the axes are the conductivity's principal ones, which are found anew at each doping and temperature.", "While one sign of carrier conducts, the coefficient depends on how the relaxation time changes with energy, and not on its length. The second set of values has scattering in proportion to the density of states, which in doped crystals missed measurements by more, nearly always falling short, and sometimes had the wrong sign.", "The highest power factor is sought among the dopings of 10¹⁷ to 10²¹ per cm³ that give the coefficient the carriers' own sign, and leave the Fermi level within 0.5 eV of the gap.", "Doping only moves the Fermi level in the static crystal's bands, which is crude at 10²¹ per cm³. Phonon drag and polarons are left out, and whether the crystal can be so doped or so heated isn't calculated.", "The remaining notes are on the crystal's structure and ground state.", "The gap in r²SCAN is typically 20 to 30% too narrow, by our tests."], "values": {"net_doping_per_cm3": [1e+18, 1e+19, 1e+20, 1e+21], "seebeck_coefficient_microvolt_per_K": {"300 K": [632, 434, 241, 77], "600 K": [703, 505, 307, 112], "900 K": [736, 538, 339, 140]}, "seebeck_coefficient_with_scattering_by_density_of_states_microvolt_per_K": {"300 K": [573, 375, 183, 33], "600 K": [656, 458, 261, 76], "900 K": [699, 501, 303, 108]}, "seebeck_coefficient_by_axis_microvolt_per_K": {"best conducting": {"300 K": [644, 446, 254, 94], "600 K": [718, 519, 322, 124], "900 K": [744, 546, 347, 145]}, "second": {"300 K": [621, 423, 228, 52], "600 K": [684, 485, 287, 91], "900 K": [722, 524, 326, 129]}, "third": {"300 K": [614, 416, 221, 43], "600 K": [680, 481, 283, 90], "900 K": [727, 529, 331, 142]}}, "conductivity_over_relaxation_time_1e18_per_ohm_m_s": {"300 K": [0.0087, 0.087, 0.84, 6.2], "600 K": [0.006, 0.06, 0.58, 4.6], "900 K": [0.0042, 0.042, 0.41, 3.4]}, "conductivity_over_relaxation_time_by_axis_1e18_per_ohm_m_s": {"best conducting": {"300 K": [0.013, 0.13, 1.3, 11], "600 K": [0.01, 0.1, 1.0, 8.7], "900 K": [0.0077, 0.077, 0.76, 6.5]}, "second": {"300 K": [0.0092, 0.092, 0.88, 5.4], "600 K": [0.0055, 0.055, 0.53, 3.7], "900 K": [0.0036, 0.036, 0.35, 2.6]}, "third": {"300 K": [0.0035, 0.035, 0.33, 1.9], "600 K": [0.002, 0.02, 0.19, 1.3], "900 K": [0.0013, 0.013, 0.13, 0.95]}}, "fermi_level_below_the_valence_band_top_eV": {"300 K": [-0.13, -0.07, 0.0, 0.09], "600 K": [-0.32, -0.2, -0.08, 0.07], "900 K": [-0.53, -0.35, -0.17, 0.03]}, "conductivity_mass_in_electron_masses": {"300 K": [3.2, 3.2, 3.3, 4.5], "600 K": [4.7, 4.7, 4.8, 6.2], "900 K": [6.7, 6.7, 6.9, 8.4]}, "seebeck_mass_in_electron_masses": {"300 K": [2.9, 2.9, 2.9, 2.7], "600 K": [2.5, 2.5, 2.5, 2.1], "900 K": [2.2, 2.2, 2.2, 1.9]}, "highest_power_factor_over_relaxation_time_1e10_W_per_m_K2_s": {"300 K": 5.8, "600 K": 7.7, "900 K": 7.5}, "doping_at_that_power_factor_per_cm3": {"300 K": 3e+20, "600 K": 4e+20, "900 K": 5e+20}, "seebeck_coefficient_at_that_power_factor_microvolt_per_K": {"300 K": 161, "600 K": 190, "900 K": 197}, "gap_of_these_bands_eV": 5.47}, "structure": {"cell": {"a": 6.783, "b": 7.097, "c": 8.862, "alpha": 82.21, "beta": 74.59, "gamma": 71.83}, "sites": [["La", "2i", 0.2288, 0.4203, 0.1441], ["H", "2i", 0.1241, 0.8469, 0.6756], ["H", "2i", 0.1551, 0.9366, 0.8975], ["H", "2i", 0.2927, 0.8232, 0.3349], ["H", "2i", 0.2966, 0.4121, 0.5577], ["H", "2i", 0.3334, 0.0917, 0.5604], ["H", "2i", 0.399, 0.1401, 0.8107], ["P", "2i", 0.1784, 0.2785, 0.5628], ["P", "2i", 0.2204, 0.7756, 0.802], ["P", "2i", 0.3969, 0.8624, 0.1792], ["O", "2i", 0.0166, 0.2873, 0.7191], ["O", "2i", 0.0951, 0.3086, 0.4165], ["O", "2i", 0.1245, 0.612, 0.893], ["O", "2i", 0.2814, 0.0651, 0.1198], ["O", "2i", 0.4271, 0.6875, 0.0834], ["O", "2i", 0.4601, 0.7159, 0.7403]], "relaxed_in": "r²SCAN", "starting_structure": "a measured one from the Crystallography Open Database"}, "ground_state": {"method": "r²SCAN", "program": "dft", "energy_above_hull_meV_per_atom": 48, "magnetic_order": "none"}, "notes_on_the_results": {"notes": ["The bands have a gap of 5.47 eV, against a gap of 5.53 eV without spin–orbit coupling. r²SCAN puts empty f bands too low and filled ones too high, so these results would be unreliable if the narrow f bands of La lay near a band edge, which this calculation doesn't tell.", "Within 0.3 eV of their top, the valence bands have maxima at Γ (one valley).", "The sums count the calculated bands' states within 1.2 eV of the band edges, with BoltzTraP2's limit on the Fermi function's argument (fd._FD_XMAX) set to 60. For the second set, our script finds the mean squared velocity at each energy in bins of 0.005 meV, on up to eight randomly shifted k-meshes.", "BoltzTraP2 interpolated the bands from 242 k-points that symmetry leaves distinct, and misses further points near the edges by about 1 meV. The crystal's lattice planes lie up to 8.5 Å apart, so each k-point near a band edge was put on a line of 12 across the zone, at right angles to those planes. As a check, the sums were repeated with lines of half as many, and with a Fourier series that is smoother from one line to the next, each time with other random shifts. That changes the given tables of Seebeck coefficients and conductivities by 2% or less, with a coefficient's size taken as at least 86 μV/K and at most 500."]}, "run_times": {"this_property": ["r²SCAN+SOC single point with band energies, 2 runs (32 atoms, 32 k-points): 60 s (bands at 40 k-points) and 85 s (bands at 61 k-points) on 16 vCPUs (Intel Xeon).", "r²SCAN+SOC single point with band energies (32 atoms, 32 k-points, bands at 187 k-points): 2.7 min on 16 vCPUs (Intel Xeon).", "BoltzTraP2, band interpolation and Boltzmann transport, 3 runs (32 atoms, 30 bands): from 40 s to 68 s (both of those: 242 irreducible k-points) on 4 vCPUs, summing to 2.7 min.", "BoltzTraP2, band interpolation and search for valleys (32 atoms, 30 bands, 61 irreducible k-points): 2 s on 4 vCPUs (Intel Xeon).", "Together these used 92 vCPU-minutes."]}}